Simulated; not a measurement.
{"formula": "LaTiO3", "space_group": "Pm-3m", "property": "band gap", "method": {"name": "HSE06, without phonons or spin–orbit coupling", "program": "dft", "known_error": "In our tests HSE06 left no gap in two magnets that are measured to have one of about 1 eV or more."}, "notes": ["The calculation keeps the crystal's symmetry, so it could miss a gap that needs orbitals or charges to order, or atoms to pair.", "The remaining notes are on the crystal's structure and ground state.", "A real form can lie above another if it is made at high pressure or temperature. DFT can also misrank two forms, as r²SCAN puts rutile above anatase, and hcp Co above bcc.", "r²SCAN+U can choose the wrong magnetic order, or give one to a crystal that really has none.", "A U can give moments to a compound with one d electron that really has none, as it does the metal SrVO₃, and VO₂, whose ions really pair."], "caution": "Some of these results are doubtful; see the notes after them.", "values": {"band_gap_eV": 0.0, "sizes_of_the_largest_moments_within_atomic_spheres_μB": {"Ti": 0.6}}, "measured": ["Measured on LaTiO3 (phase not stated): band gap 0.2 eV (antiferromagnetic insulating state, below 125 K).", "Measured on LaTiO3 (Pnma): band gap 0.1 eV (300 K, optical conductivity).", "Measured on LaTiO3 (orthorhombic, Pnma): ordered moment 0.45 μB (for Ti, 10 K).", "Measured on LaTiO3 (Pnma): ordered moment 0.45 μB (for Ti, 10 K, G-type antiferromagnet, powder neutron diffraction)."], "structure": {"cell": {"a": 3.947}, "sites": [["La", "1a", 0, 0, 0], ["Ti", "1b", 0.5, 0.5, 0.5], ["O", "3c", 0, 0.5, 0.5]], "relaxed_in": "r²SCAN+U (U = 1.4 eV on Ti)", "starting_structure": "a calculated one from the Materials Project"}, "ground_state": {"method": "r²SCAN+U", "program": "dft", "energy_above_hull_meV_per_atom": 107, "band_gap_eV": 0.0, "magnetic_order": "ferromagnetic"}, "notes_on_the_results": {"notes": ["It isn't counted as a half-metal in HSE06: the minority spin has a gap of 4.66 eV, but the Fermi level lies at or beyond its upper edge.", "HSE06's state is the lower of two that were found with the d or f orbitals filled differently, by 7 meV per atom.", "The remaining notes are on the crystal's structure and ground state.", "The crystal lies 107 meV per atom above another structure of this formula, a measured one (COD 1532652) in space group Pnma.", "The crystal comes out as a metal with its U, which suits insulators: a U favours moments, and an order of charges or orbitals that would open a gap can be missed."]}, "run_times": {"this_property": ["HSE06 single point with band energies, 2 runs (5 atoms, 256 k-points, bands at 2 k-points, spin-polarised): 84 s to 3.6 min each on 16 vCPUs (AMD EPYC).", "PBEsol+U single point, 4 runs (5 atoms, 54 k-points, spin-polarised): 3 to 5 s each on 4 vCPUs (Intel Xeon), summing to 14 s.", "PBEsol+U search for the lowest filling of the orbitals (5 atoms, 54 k-points, spin-polarised, light settings): 26 s on 4 vCPUs (Intel Xeon).", "Together these used 83 vCPU-minutes."]}}